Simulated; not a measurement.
{"formula": "Y3Ir2PdSn3", "space_group": "P-62m", "property": "surface energy and work function", "of": {"face": "(1 0 -1 0)", "terminations": ["Sn, with Ir at 0.44 Å beneath it as cut", "YPdSn, with Sn at 1.75 Å beneath it as cut"]}, "method": {"name": "r²SCAN on a slab", "program": "dft", "known_error": "In our r²SCAN tests, work functions were 0.2 eV too low on average and up to 0.7 (37 faces of 16 crystals), and five elements' mean surface energies within 21% of measurement; compounds' are untested."}, "notes": ["The surface stress is rough: in our test on one face of a metal, it went from 0.8 to 1.9 N/m with the mesh and the thickness.", "The slab's two sides differ, so its energy and stress are their means, and any pair of numbers is in the order of the terminations.", "The slab is bare and stoichiometric. A learned potential (PET-OMat) chose its cut and starting positions, from which r²SCAN relaxed it, with its middle held. A reconstruction may have been missed, and no other thickness was tried.", "The values leave out spin–orbit coupling."], "structure": {"cell": {"a": 7.567, "c": 3.848}, "sites": [["Y", "3f", 0.4062, 0, 0], ["Ir", "2d", "1/3", "2/3", 0.5], ["Pd", "1a", 0, 0, 0], ["Sn", "3g", 0.733, 0, 0.5]], "relaxed_in": "r²SCAN", "starting_structure": "a calculated one from the Open Quantum Materials Database", "slab": {"atoms": 18, "thickness_A": 13.1, "surface_cell": {"a": 3.85, "b": 7.57, "gamma": 90.0}}}, "values": {"mean_surface_energy_J_per_m2": 1.32, "work_function_eV": [4.48, 3.9], "mean_tensile_surface_stress_averaged_over_directions_N_per_m": 1.4, "outer_atoms_move_out_from_slab_middle_A": [{"Sn": 0.16}, {"Y": -0.19, "Pd": -0.2, "Sn": 0.23}]}, "ground_state": {"method": "r²SCAN", "program": "dft", "energy_above_hull_meV_per_atom": 21, "magnetic_order": "none"}, "notes_on_the_results": {"notes": ["The cut breaks 13.7 Y–Sn (3.32 Å), 6.9 Pd–Sn (2.79 Å), 6.9 Y–Ir (3.00 Å), 3.4 Ir–Sn (2.81 Å) and 3.4 Y–Pd (3.07 Å) bonds per nm², for the two new faces together.", "Another cut of this face gives 1.32 J/m²."]}, "run_times": {"this_property": ["The learned potential PET-OMat, first guess at the structure, which DFT may not use (9 atoms): 11 s on 4 vCPUs (AMD EPYC).", "The learned potential PET-OMat, screening and relaxations of candidate slabs, 3 runs (at most 112 atoms): from 19 s (1 face) to 3.7 min (11 faces) on 16 vCPUs, summing to 4.8 min.", "r²SCAN relaxation in a fixed cell, 4 runs (cell with vacuum): from 32 s (18 atoms, 50 k-points, 5 steps) to 1.8 min (36 atoms, 30 k-points, 6 steps) on 16 vCPUs (Intel Xeon), summing to 4.6 min.", "r²SCAN single point, 5 runs: from 22 s (18 atoms, 120 k-points, cell with vacuum) to 3.6 min (18 atoms, 600 k-points) on 16 vCPUs, summing to 6.9 min.", "r²SCAN single point, 3 runs (9 atoms): from 36 s (1,088 k-points) to 2.5 min (1,225 k-points) on 4 vCPUs (Intel Xeon), summing to 5.4 min.", "Together these used 4.7 vCPU-hours.", "These runs were for 4 cuts of its faces together."]}}